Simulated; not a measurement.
{"formula": "CuAs2O4", "space_group": "P4_2/mbc", "property": "a calculation that gave no result", "of": "the optical frequencies, with the atoms that move in each", "method": {"name": "lattice dynamics at Γ, starting from the crystal as relaxed in revTPSS", "program": "VASP 6.6.1", "in_general": "The harmonic frequencies at the zone centre of the primitive cell are calculated in the ground state's own method and magnetic order, for a metal or an insulator. They leave out the longitudinal shift, anharmonicity and the rest of the zone, so they can't show that a crystal is stable. Against 15 or more crystals' measurements, r²SCAN's and HSE06's highest frequency was typically 2 or 3% off, more if soft. Our DFT code gives the force constants, or VASP the forces on displaced atoms, from which our own scripts take them. The scripts impose the crystal's symmetry and the acoustic sum rule, and find the modes."}, "notes": ["Its times may leave out other runs that it had begun."], "structure": {"cell": {"a": 8.77, "c": 5.558}, "sites": [["Cu", "4d", 0, 0.5, 0.25], ["As", "8h", 0.1576, 0.2066, 0], ["O", "8g", 0.2055, 0.7055, 0.25], ["O", "8h", 0.1254, 0.408, 0]], "relaxed_in": "revTPSS", "starting_structure": "a measured one from the Crystallography Open Database"}, "notes_on_the_results": {"notes": ["It was stopped before it finished."]}, "run_times": {"this_calculation": ["VASP, revTPSS forces in one displaced cell for Γ phonons, 11 runs (28 atoms, 54 k-points, spin-polarised): 12 to 51 min each on 16 vCPUs, summing to 5.8 h.", "VASP, revTPSS forces in one displaced cell for Γ phonons, unfinished (28 atoms, 54 k-points, spin-polarised): 4.0 h on 16 vCPUs (AMD EPYC).", "Together these used 157 vCPU-hours."]}}